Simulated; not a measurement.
{"formula": "Zr2Te2Se", "space_group": "P-3m1", "property": "relaxed structure and formation energy", "method": {"name": "r²SCAN+rVV10", "program": "dft", "known_error": "On layered crystals in our tests, it missed measured formation enthalpies by 0.08 eV per atom and volumes by 1.9% on average. Its competing phases and elements may have used any of our builds. Put on one zero, their energies agreed within 0.13 meV per atom in nine of ten, but about one magnetic run in fifty ended in another state."}, "notes": ["A learned potential took the relaxation's first steps, and DFT finished it. No distortion of lower symmetry was looked for, except any that an order of spins or orbitals brings, so the crystal may be unstable against one.", "The values with spin–orbit coupling rest on a further run, with no atom moved. All the others leave it out.", "The hull is built from a list of measured and predicted phases of these elements, in the same method. Most of those were relaxed by a learned potential and then loosely by DFT, which in a few left the potential's cell as it was.", "In our tests the cohesive energies of 22 transition metals missed by 0.4 eV per atom on average, and a compound carries its elements' errors in proportion.", "The states at the Fermi level are averaged over about 0.1 eV.", "The formation energy is relative to ω-Zr (lower in r²SCAN+rVV10 than its usual form), trigonal Te and trigonal Se.", "Our list of phases has no other structure of this formula, so none was compared."], "values": {"formation_energy_eV_per_atom": -1.194, "energy_above_hull_meV_per_atom": 77, "cohesive_energy_eV_per_atom": 5.13, "band_gap_eV": 0.0, "states_at_fermi_level_per_eV_per_atom": 0.33, "unenhanced_sommerfeld_coefficient_mJ_per_K2_per_mol_of_atoms": 0.79, "density_g_per_cm3": 6.43, "volume_Å3_per_atom": 26.68, "magnetic_order": "none", "formation_energy_with_spin_orbit_eV_per_atom": -1.19, "band_gap_with_spin_orbit_eV": 0.0, "states_at_fermi_level_with_spin_orbit_per_eV_per_atom": 0.34, "dimensions_of_bonding": 2, "is_polar": false, "nearest_neighbours_Å": {"Zr–Se": 2.71, "Zr–Te": 2.91}, "neighbours": {"Zr": "3 Se at 2.71 Å and 3 Te at 2.91 Å [ZrSe₃Te₃ octahedron, angles 85 to 93°]", "Te": "3 Zr at 2.91 Å", "Se": "6 Zr at 2.71 Å"}, "shortest_distances_of_other_pairs_Å": {"Zr–Zr": 3.74}, "lowest_mixture_of_other_formulas": [{"formula": "ZrTe2", "space_group": "P-3m1", "share_of_atoms": 0.6, "formation_energy_eV_per_atom": -1.057, "structure_is_from": "the Materials Project"}, {"formula": "ZrSe", "space_group": "P-6m2", "share_of_atoms": 0.4, "formation_energy_eV_per_atom": -1.592, "structure_is_from": "the Materials Project"}], "energy_above_that_mixture_meV_per_atom": 77}, "structure": {"cell": {"a": 3.926, "c": 9.995}, "sites": [["Zr", "2d", "1/3", "2/3", 0.1489], ["Te", "2d", "1/3", "2/3", 0.6687], ["Se", "1a", 0, 0, 0]], "relaxed_in": "r²SCAN+rVV10", "before_relaxation": {"source": "a calculated one from the Alexandria database", "space_group": "P-3m1", "cell": {"a": 3.95, "c": 10.26}, "sites": [["Zr", "2d", "1/3", "2/3", 0.1458], ["Te", "2d", "1/3", "2/3", 0.6748], ["Se", "1a", 0, 0, 0]]}}, "notes_on_the_results": {"notes": ["Through its 3 Te and 3 Se, Zr shares edges with 9 Zr, and corners with 3 Zr (Zr–Se–Zr 180°).", "The strongest bonds, judged by their lengths, form layers, and the shortest contact between those is Te–Te at 4.06 Å.", "No lower state came from starting with parallel spins."]}, "run_times": {"relaxation_and_ground_state": ["The learned potential PET-MAD, first guess at the structure, which DFT may not use (5 atoms): 13 s on 4 vCPUs (AMD EPYC).", "r²SCAN+rVV10 single point, 4 runs (5 atoms): from 8 s (243 k-points, light settings) to 10 s (243 k-points, spin-polarised, light settings) on 4 vCPUs (AMD EPYC), summing to 36 s.", "r²SCAN+rVV10 relaxation, 2 runs (5 atoms): 11 s (400 k-points, 7 steps) and 12 s (845 k-points, 5 steps) on 16 vCPUs (AMD EPYC).", "r²SCAN+rVV10 single point with band energies (5 atoms, 400 k-points, bands at 235 k-points): 10 s on 16 vCPUs (AMD EPYC).", "r²SCAN+rVV10 single point with density of states (5 atoms, 144 k-points, 1,152-point k-mesh for the density of states): 10 s on 4 vCPUs (AMD EPYC).", "r²SCAN+rVV10+SOC single point with density of states (5 atoms, 144 k-points, 1,152-point k-mesh for the density of states): 16 s on 16 vCPUs (AMD EPYC).", "Together these used 17 vCPU-minutes."]}}